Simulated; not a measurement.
{"series": "Core levels after a step on amorphous Ta₂O₅ with 4.7 OH per nm²: first TiL₄ binds at O–H and loses L as HL; and in this step H₂O replaces the grafted group's L with OH, releasing HL", "what_changes": "the ligand L", "about": "These values are gathered from the members' own records, and the series may have further members that aren't given here. A pair of members is compared in the methods that have both. The methods disagree on it if two put it in opposite orders, each by more than any stated margin, and it's otherwise too close to tell if one is within that margin. Signs are counted likewise. A percentage is null where the mean size is within the margin. Agreement between methods doesn't show that they're right.", "quantities": [{"quantity": "Ti 2p3/2 binding energy from the clean face's vacuum level, in eV", "methods_and_checks": ["Plane-wave PAW DFT in VASP 6.6.1, as the difference of total energies with and without a core hole, corrected on a surface for the hole's periodic images. Each functional takes the same structure, which r²SCAN+rVV10 in our DFT code relaxed, mostly from a learned potential's proposal. Each element's binding energies are tied to one measured line, so the functionals' agreement on their size shows little, and it's their changes between members that test them. The runs have a frozen core, and on our test molecules r²SCAN's 2p shifts of Al, Si, P and S were on average 6 to 7% larger than all-electron PySCF's, by up to 0.6 eV, and some metals' were off by as large a share or more. A small shift whose initial- and final-state parts nearly cancel can be off by a larger one. A member with unlike atoms of an element gives the sort that its note names. Unless the quantity names an element, that atom can be of another element from one member to the next, as the one that binds comes first. Outside metals each face has its own zero, its vacuum level, so a change of binding energy between faces includes that of their potentials, and spectra wouldn't show it as it stands. Members can differ in their site and coverage, and their own records have the known errors."], "members": [{"member": "NMe₂", "note": "2p3/2 of Ti in C4H13N2OTi, bonded to O and 2 N, and to 2 O of the surface; its own record has a doubt; its sort is unchecked against measurements", "r²SCAN": 461.58, "HSE06": 461.62, "PBEsol": 461.26}, {"member": "OiPr", "note": "2p3/2 of Ti in C6H15O3Ti, bonded to 3 O, and to 3 O of the surface; its sort is unchecked against measurements", "r²SCAN": 462.22, "HSE06": 462.43, "PBEsol": 461.83}], "agreement": {"margin": 0.1, "all methods": {"on_each_member's_sign": {"agree": 2, "disagree": 0}, "on_each_pair's_order": {"agree": 1, "disagree": 0}}, "HSE06 against r²SCAN": {"on_each_member's_sign": {"agree": 2, "disagree": 0}, "on_each_pair's_order": {"agree": 1, "disagree": 0}, "mean_difference": 0.125, "mean_absolute_difference_as_percent_of_the_mean_size": 0.0, "mean_absolute_difference_in_changes_between_members_as_percent_of_their_mean_size": 26.6}, "PBEsol against r²SCAN": {"on_each_member's_sign": {"agree": 2, "disagree": 0}, "on_each_pair's_order": {"agree": 1, "disagree": 0}, "mean_difference": -0.355, "mean_absolute_difference_as_percent_of_the_mean_size": 0.1, "mean_absolute_difference_in_changes_between_members_as_percent_of_their_mean_size": 10.9}}}, {"quantity": "O 1s binding energy from the clean face's vacuum level, in eV", "methods_and_checks": ["Plane-wave PAW DFT in VASP 6.6.1, as the difference of total energies with and without a core hole, corrected on a surface for the hole's periodic images. Each functional takes the same structure, which r²SCAN+rVV10 in our DFT code relaxed, mostly from a learned potential's proposal. Each element's binding energies are tied to one measured line, so the functionals' agreement on their size shows little, and it's their changes between members that test them. The runs have a frozen core, and on our test molecules r²SCAN's 2p shifts of Al, Si, P and S were on average 6 to 7% larger than all-electron PySCF's, by up to 0.6 eV, and some metals' were off by as large a share or more. A small shift whose initial- and final-state parts nearly cancel can be off by a larger one. A member with unlike atoms of an element gives the sort that its note names. Unless the quantity names an element, that atom can be of another element from one member to the next, as the one that binds comes first. Outside metals each face has its own zero, its vacuum level, so a change of binding energy between faces includes that of their potentials, and spectra wouldn't show it as it stands. Members can differ in their site and coverage, and their own records have the known errors."], "members": [{"member": "NMe₂", "note": "1s of O in C4H13N2OTi, bonded to H and Ti; its own record has a doubt; its sort is unchecked against measurements", "r²SCAN": 535.69, "HSE06": 535.68, "PBEsol": 535.72}, {"member": "OiPr", "note": "1s of O in C6H15O3Ti, bonded to H and Ti; its sort is unchecked against measurements", "r²SCAN": 535.39, "HSE06": 535.39, "PBEsol": 535.41}], "agreement": {"margin": 0.1, "all methods": {"on_each_member's_sign": {"agree": 2, "disagree": 0}, "on_each_pair's_order": {"agree": 1, "disagree": 0}}, "HSE06 against r²SCAN": {"on_each_member's_sign": {"agree": 2, "disagree": 0}, "on_each_pair's_order": {"agree": 1, "disagree": 0}, "mean_difference": -0.005, "mean_absolute_difference_as_percent_of_the_mean_size": 0.0, "mean_absolute_difference_in_changes_between_members_as_percent_of_their_mean_size": 3.3}, "PBEsol against r²SCAN": {"on_each_member's_sign": {"agree": 2, "disagree": 0}, "on_each_pair's_order": {"agree": 1, "disagree": 0}, "mean_difference": 0.025, "mean_absolute_difference_as_percent_of_the_mean_size": 0.0, "mean_absolute_difference_in_changes_between_members_as_percent_of_their_mean_size": 3.3}}}, {"quantity": "C 1s binding energy from the clean face's vacuum level, in eV", "methods_and_checks": ["Plane-wave PAW DFT in VASP 6.6.1, as the difference of total energies with and without a core hole, corrected on a surface for the hole's periodic images. Each functional takes the same structure, which r²SCAN+rVV10 in our DFT code relaxed, mostly from a learned potential's proposal. Each element's binding energies are tied to one measured line, so the functionals' agreement on their size shows little, and it's their changes between members that test them. The runs have a frozen core, and on our test molecules r²SCAN's 2p shifts of Al, Si, P and S were on average 6 to 7% larger than all-electron PySCF's, by up to 0.6 eV, and some metals' were off by as large a share or more. A small shift whose initial- and final-state parts nearly cancel can be off by a larger one. A member with unlike atoms of an element gives the sort that its note names. Unless the quantity names an element, that atom can be of another element from one member to the next, as the one that binds comes first. Outside metals each face has its own zero, its vacuum level, so a change of binding energy between faces includes that of their potentials, and spectra wouldn't show it as it stands. Members can differ in their site and coverage, and their own records have the known errors."], "members": [{"member": "NMe₂", "note": "1s of C in C4H13N2OTi, bonded to 3 H and N; the mean of 2 at 289.58 and 2 at 290.57 in r²SCAN; its own record has a doubt; its sort is unchecked against measurements", "r²SCAN": 290.07, "HSE06": 290.12, "PBEsol": 290.02}, {"member": "OiPr", "note": "1s of C in C6H15O3Ti, bonded to H, O and 2 C; its sort is unchecked against measurements", "r²SCAN": 290.81, "HSE06": 290.88, "PBEsol": 290.83}], "agreement": {"margin": 0.1, "all methods": {"on_each_member's_sign": {"agree": 2, "disagree": 0}, "on_each_pair's_order": {"agree": 1, "disagree": 0}}, "HSE06 against r²SCAN": {"on_each_member's_sign": {"agree": 2, "disagree": 0}, "on_each_pair's_order": {"agree": 1, "disagree": 0}, "mean_difference": 0.06, "mean_absolute_difference_as_percent_of_the_mean_size": 0.0, "mean_absolute_difference_in_changes_between_members_as_percent_of_their_mean_size": 2.7}, "PBEsol against r²SCAN": {"on_each_member's_sign": {"agree": 2, "disagree": 0}, "on_each_pair's_order": {"agree": 1, "disagree": 0}, "mean_difference": -0.015, "mean_absolute_difference_as_percent_of_the_mean_size": 0.0, "mean_absolute_difference_in_changes_between_members_as_percent_of_their_mean_size": 9.5}}}, {"quantity": "shift from the substrate's own line, of a surface atom that the species has changed, in eV", "methods_and_checks": ["Plane-wave PAW DFT in VASP 6.6.1, as the difference of total energies with and without a core hole, corrected on a surface for the hole's periodic images. Each functional takes the same structure, which r²SCAN+rVV10 in our DFT code relaxed, mostly from a learned potential's proposal. Each element's binding energies are tied to one measured line, so the functionals' agreement on their size shows little, and it's their changes between members that test them. The runs have a frozen core, and on our test molecules r²SCAN's 2p shifts of Al, Si, P and S were on average 6 to 7% larger than all-electron PySCF's, by up to 0.6 eV, and some metals' were off by as large a share or more. A small shift whose initial- and final-state parts nearly cancel can be off by a larger one. A member with unlike atoms of an element gives the sort that its note names. Unless the quantity names an element, that atom can be of another element from one member to the next, as the one that binds comes first. Outside metals each face has its own zero, its vacuum level, so a change of binding energy between faces includes that of their potentials, and spectra wouldn't show it as it stands. Members can differ in their site and coverage, and their own records have the known errors."], "members": [{"member": "NMe₂", "note": "1s of surface O bonded to 2 Ta, and to Ti of the species; its own record has a doubt; its sort is unchecked against measurements", "r²SCAN": -0.09, "HSE06": -0.1, "PBEsol": -0.12}, {"member": "OiPr", "note": "1s of surface O bonded to H and Ta, and to Ti of the species; its sort is unchecked against measurements", "r²SCAN": 0.83, "HSE06": 0.81, "PBEsol": 0.72}], "agreement": {"margin": 0.1, "all methods": {"on_each_member's_sign": {"agree": 1, "disagree": 0, "too_close_to_tell": 1}, "on_each_pair's_order": {"agree": 1, "disagree": 0}}, "HSE06 against r²SCAN": {"on_each_member's_sign": {"agree": 1, "disagree": 0, "too_close_to_tell": 1}, "on_each_pair's_order": {"agree": 1, "disagree": 0}, "mean_difference": -0.015, "mean_absolute_difference_as_percent_of_the_mean_size": 3.3, "mean_absolute_difference_in_changes_between_members_as_percent_of_their_mean_size": 1.1}, "PBEsol against r²SCAN": {"on_each_member's_sign": {"agree": 1, "disagree": 0, "too_close_to_tell": 1}, "on_each_pair's_order": {"agree": 1, "disagree": 0}, "mean_difference": -0.07, "mean_absolute_difference_as_percent_of_the_mean_size": 15.2, "mean_absolute_difference_in_changes_between_members_as_percent_of_their_mean_size": 8.7}}}]}